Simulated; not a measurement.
{"formula": "CsYTe3O8", "space_group": "R-3", "property": "an insulator's gap by GW with its levels iterated, and r²SCAN's screening held", "method": {"name": "evGW₀, starting from the crystal as relaxed in r²SCAN", "program": "VASP 6.6.1; our DFT code", "as_run": ["evGW₀, by VASP on top of our DFT code's G₀W₀, on the structure that r²SCAN relaxed in our DFT code, without spin–orbit coupling or phonons. The levels in G are iterated, while the orbitals and the screening stay r²SCAN's."], "by_quantity": ["band gap, least direct gap: evGW₀"], "in_general": "The quasiparticle levels are put back into the Green's function until they reproduce themselves, while the orbitals and the screening stay r²SCAN's. That suits s and p semiconductors, and fails where r²SCAN's bands are poor. Spin–orbit coupling and phonons are left out. On nine simple solids it missed measured gaps, with phonons' effect removed, by 0.1 eV on average and 0.4 at worst. Our DFT code calculates the first step and VASP the further cycles. Our own scripts extrapolate the first step in plane waves and k-points, add the cycles' change, and interpolate onto denser bands."}, "notes": ["evGW₀, by VASP on top of our DFT code's G₀W₀, on the structure that r²SCAN relaxed in our DFT code, without spin–orbit coupling or phonons. The levels in G are iterated, while the orbitals and the screening stay r²SCAN's."], "structure": {"cell": {"a": 7.341, "c": 29.149}, "sites": [["Cs", "6c", 0, 0, 0.1422], ["Y", "3a", 0, 0, 0], ["Y", "3b", 0, 0, 0.5], ["Te", "18f", 0.0011, 0.4972, 0.9402], ["O", "6c", 0, 0, 0.261], ["O", "6c", 0, 0, 0.383], ["O", "18f", 0.0062, 0.2486, 0.9515], ["O", "18f", 0.0413, 0.5244, 0.1227]], "relaxed_in": "r²SCAN", "starting_structure": "a measured one from the Crystallography Open Database"}, "values": {"band_gap_by_evGW₀_in_eV": 5.56, "least_direct_gap_by_evGW₀_in_eV": 5.61}, "notes_on_the_results": {"notes": ["Band gap by evGW₀: 5.56 eV, indirect, from the zone-boundary point k = (0, 0.5, 1) to a point near k = (0.65, −0.29, 0.49). The least direct gap is 5.61 eV, at a point near k = (0.48, −0.19, 0.17). Other k-points, in another valley or along a flat band, lie so near an edge in energy that whether the gap is direct is too close to tell. Taken at face value, the valence band is about as high at a point near k = (0.14, 0.29, 0) as at the zone-boundary point k = (0, 0.5, 1). Here k is in the reciprocal axes of the conventional cell.", "Between the two edge states r²SCAN gives a gap of 3.86 eV, one step of GW from it gives 5.35 and evGW₀ gives 5.56.", "One step keeps only the share Z of the correction, 0.77 at the top and 0.81 at the bottom, and iterating the levels restores part of the rest.", "Convergence: the first step is our DFT code's, extrapolated in its k-mesh and basis, with a remainder that is fitted to higher cutoffs in small cells. What the cycles add to it is VASP's, on 4 k-points with the screening cut off at 100 eV. The numerical error is about ±0.11 eV, its largest part from the first step's extrapolations.", "Spin–orbit coupling narrows r²SCAN's gap by 0.04 eV, which isn't included."], "on_the_method": {"caveats": ["The numerical error is about ±0.11 eV, its largest part from the first step's extrapolations."], "uncertainty_of_the_calculation": {"band gap": "0.11 eV"}}}, "run_times": {"this_calculation": ["Our DFT code, G₀W₀@r²SCAN quasiparticle energies with their ground state, 4 runs (26 atoms): from 18 s (2×2×2 k-mesh, 1,146 bands, 100 eV screening cutoff) to 53 s (4 k-points, 2,298 bands, 165 eV screening cutoff) on 16 vCPUs (AMD EPYC), summing to 2.0 min.", "Our DFT code, G₀W₀@r²SCAN quasiparticle energies with their ground state (26 atoms, 4 k-points, 1,146 bands, 100 eV screening cutoff): 18 s on 4 vCPUs (AMD EPYC).", "Our DFT code, G₀W₀@r²SCAN quasiparticle energies with their ground state (26 atoms, 4 k-points, 4,433 bands, 260 eV screening cutoff): 75 s on 60 vCPUs (AMD EPYC).", "Our DFT code, r²SCAN single point with band energies, 2 runs (26 atoms, 25 k-points): 6 s (bands at 2 k-points) and 7 s (bands at 4 k-points) on 4 vCPUs (AMD EPYC).", "Our DFT code, r²SCAN+SOC single point with band energies (26 atoms, 25 k-points, with a search for the band edges over many further k-points): 28 s on 16 vCPUs (AMD EPYC)."]}}